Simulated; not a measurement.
{"formula": "CuSnP", "space_group": "P-6m2", "property": "relaxed structure and formation energy", "method": {"name": "r²SCAN", "program": "dft", "known_error": "On compounds other than oxides and halides in our tests, it missed measured formation enthalpies by 0.06 eV per atom and volumes by 1.6% on average. Its competing phases and elements may have used any of our builds. Put on one zero, their energies agreed within 0.13 meV per atom in nine of ten, but about one magnetic run in fifty ended in another state."}, "notes": ["A learned potential took the relaxation's first steps, and DFT finished it. No distortion of lower symmetry was looked for, except any that an order of spins or orbitals brings, so the crystal may be unstable against one.", "The values with spin–orbit coupling rest on a further run, with no atom moved. All the others leave it out.", "The hull is built from a list of measured and predicted phases of these elements, in the same method. Most of those were relaxed by a learned potential and then loosely by DFT, which in a few left the potential's cell as it was.", "In our tests the cohesive energies of 22 transition metals missed by 0.4 eV per atom on average, and a compound carries its elements' errors in proportion.", "The states at the Fermi level are averaged over about 0.1 eV.", "The formation energy is relative to fcc Cu, grey Sn and black P (measured enthalpies usually start from red P or else from white P, which lies higher).", "Our list of phases has no other structure of this formula, so none was compared.", "r²SCAN puts grey tin, the reference for Sn, about 0.1 eV per atom too far below white tin, the metal (against the real difference in Mehl et al., arXiv:2010.07168). So a metal's formation energy can be about 0.1 eV too high for each Sn atom, as our fit to measured intermetallics also finds, with a wide scatter. That changes its energy above the hull only where elemental Sn is a competing phase."], "values": {"formation_energy_eV_per_atom": 0.079, "energy_above_hull_meV_per_atom": 181, "cohesive_energy_eV_per_atom": 3.43, "band_gap_eV": 0.0, "states_at_fermi_level_per_eV_per_atom": 0.23, "unenhanced_sommerfeld_coefficient_mJ_per_K2_per_mol_of_atoms": 0.54, "density_g_per_cm3": 6.24, "volume_Å3_per_atom": 18.93, "magnetic_order": "none", "formation_energy_with_spin_orbit_eV_per_atom": 0.086, "band_gap_with_spin_orbit_eV": 0.0, "states_at_fermi_level_with_spin_orbit_per_eV_per_atom": 0.23, "dimensions_of_bonding": 3, "is_polar": false, "nearest_neighbours_Å": {"Cu–P": 2.27, "Cu–Sn": 3.1}, "neighbours": {"Cu": "3 P at 2.27 Å and 6 Sn at 3.10 Å [CuP₃ trigonal plane]", "Sn": "6 Cu at 3.10 Å and 6 P at 3.10 Å [SnP₆ trigonal prism]", "P": "3 Cu at 2.27 Å and 6 Sn at 3.10 Å"}, "shortest_distances_of_other_pairs_Å": {"Cu–Cu": 3.94, "Sn–Sn": 3.94}, "lowest_mixture_of_other_formulas": [{"formula": "Cu2P", "space_group": "Fm-3m", "share_of_atoms": 0.375, "formation_energy_eV_per_atom": -0.123, "structure_is_from": "Alexandria"}, {"formula": "Cu4SnP10", "space_group": "R3m", "share_of_atoms": 0.312, "formation_energy_eV_per_atom": -0.179, "structure_is_from": "the Materials Project"}, {"formula": "Sn", "share_of_atoms": 0.312}], "energy_above_that_mixture_meV_per_atom": 181}, "structure": {"cell": {"a": 3.939, "c": 4.226}, "sites": [["Cu", "1a", 0, 0, 0], ["Sn", "1d", "1/3", "2/3", 0.5], ["P", "1e", "2/3", "1/3", 0]], "relaxed_in": "r²SCAN", "before_relaxation": {"source": "a calculated one from the Alexandria database", "space_group": "P-6m2", "cell": {"a": 3.972, "c": 4.233}, "sites": [["Cu", "1a", 0, 0, 0], ["Sn", "1d", "1/3", "2/3", 0.5], ["P", "1e", "2/3", "1/3", 0]]}}, "notes_on_the_results": {"notes": ["Through its 3 P, Cu shares edges with 6 Sn, and corners with 6 Cu (Cu–P–Cu 120°) and 6 Sn. Through its 6 P, Sn shares faces with 2 Sn, edges with 6 Cu and 6 Sn, and corners with 6 Cu and 12 Sn (Sn–P–Sn 137°).", "No lower state came from starting with parallel spins."]}, "run_times": {"relaxation_and_ground_state": ["The learned potential PET-MAD, first guess at the structure, which DFT may not use (3 atoms): 11 s on 4 vCPUs (Intel Xeon).", "r²SCAN single point, 4 runs (3 atoms): from 5 s (9×9×9 k-mesh, light settings) to 8 s (9×9×9 k-mesh, spin-polarised, light settings) on 4 vCPUs (AMD EPYC), summing to 26 s.", "r²SCAN relaxation (3 atoms, 900 k-points, 5 steps): 10 s on 4 vCPUs (AMD EPYC).", "r²SCAN relaxation (3 atoms, 4,624 k-points, 4 steps): 13 s on 16 vCPUs (AMD EPYC).", "r²SCAN single point with band energies (3 atoms, 900 k-points, bands at 317 k-points): 10 s on 4 vCPUs (AMD EPYC).", "r²SCAN single point with density of states (3 atoms, 3,150 k-points): 19 s on 4 vCPUs (AMD EPYC).", "r²SCAN+SOC single point with density of states (3 atoms, 3,150 k-points): 18 s on 16 vCPUs (AMD EPYC).", "Together these used 13 vCPU-minutes."]}}